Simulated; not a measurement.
{"formula": "YAgSn2S4", "space_group": "P2/m", "property": "surface energy and band edges", "of": {"face": "(0 0 1)", "termination": "half a plane of Sn, with 2 S at 1.77 Å beneath it as cut"}, "method": {"name": "r²SCAN on a slab", "program": "dft"}, "notes": ["The cut leaves half of one plane on each side, and a face that ends in a whole plane can have very different values.", "The cut breaks 21.8 Sn–S (2.86 to 2.94 Å) bonds per nm², for the two new faces together.", "The slab is bare and stoichiometric. A learned potential (PET-OMat) chose its cut and starting positions, from which r²SCAN relaxed it.", "The values leave out spin–orbit coupling.", "The remaining notes are on the crystal's structure and ground state.", "r²SCAN puts Cu's and Ag's filled d levels too high, so such a compound's gap is typically 0.6 to 1.1 eV too narrow, and can close."], "caution": "Some of these results are doubtful; see the notes after them.", "values": {"surface_energy_J_per_m2": null, "ionisation_energy_eV": null, "electron_affinity_eV": null}, "structure": {"cell": {"a": 6.853, "b": 4.02, "c": 7.111, "beta": 109.16}, "sites": [["Ag", "1a", 0, 0, 0], ["Y", "1e", 0.5, 0.5, 0], ["Sn", "1f", 0, 0.5, 0.5], ["Sn", "1g", 0.5, 0, 0.5], ["S", "2m", 0.2632, 0, 0.7649], ["S", "2n", 0.2519, 0.5, 0.2365]], "relaxed_in": "r²SCAN", "starting_structure": "a calculated one from the Alexandria database", "slab": {"atoms": 32, "thickness_A": 13.4, "surface_cell": {"a": 6.85, "b": 8.04, "gamma": 90.0}}}, "ground_state": {"method": "r²SCAN", "program": "dft", "energy_above_hull_meV_per_atom": 119, "magnetic_order": "none"}, "notes_on_the_results": {"notes": ["More than 3.5 Å below the face, neighbouring atoms move 2.7 Å against each other as the slab relaxes, so it may no longer be a piece of this crystal. So its figures are unreliable, and none is given as a value."], "on_the_method": {"known_error": "None applies, since it gives no value."}}, "run_times": {"this_property": ["The learned potential PET-OMat, first guess at the structure, which DFT may not use (8 atoms): 9 s on 4 vCPUs (AMD EPYC).", "The learned potential PET-OMat, screening and relaxations of candidate slabs, 3 runs (at most 128 atoms): from 68 s (1 face) to 4.8 min (14 faces) on 16 vCPUs (AMD EPYC), summing to 8.1 min.", "r²SCAN relaxation in a fixed cell, 7 runs (cell with vacuum): from 43 s (32 atoms, 12 k-points, 5 steps) to 2.9 min (32 atoms, 12 k-points, 18 steps) on 16 vCPUs (Intel Xeon), summing to 9.3 min.", "r²SCAN single point, 11 runs: from 9 s (16 atoms, 120 k-points) to 96 s (64 atoms, 16 k-points, cell with vacuum) on 16 vCPUs (Intel Xeon), summing to 7.3 min.", "r²SCAN single point, 2 runs (32 atoms, 6 k-points, cell with vacuum): 43 to 44 s each on 4 vCPUs (Intel Xeon).", "r²SCAN single point with band energies, 3 runs (16 k-points, bands at 16 k-points, cell with vacuum): from 87 s to 1.9 min (both of those: 48 atoms) on 16 vCPUs (Intel Xeon), summing to 5.1 min.", "r²SCAN single point with band energies, 2 runs (8 atoms, bands at 1 k-point): 10 s (80 k-points) and 12 s (96 k-points) on 4 vCPUs (Intel Xeon).", "HSE06 single point with band energies (8 atoms, 80 k-points, bands at 4 k-points): 21 s on 16 vCPUs (Intel Xeon).", "HSE06 single point, 4 runs: from 12 s (8 atoms, 80 k-points) to 2.3 min (32 atoms, 6 k-points, cell with vacuum) on 16 vCPUs, summing to 6.1 min.", "Together these used 9.8 vCPU-hours.", "These runs were for 4 cuts of its faces together."]}}